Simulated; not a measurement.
{"formula": "TaVO5", "space_group": "P2_1/c", "property": "Bader charges", "method": {"name": "r²SCAN, with Bader's analysis of the density", "program": "our DFT code", "known_error": "In our tests on over 100 crystals, our DFT code's and VASP's mean charges of an element differed by 0.01 e in the median, and by about 0.3 e at most, in perchlorates, where our DFT code's match a calculation with all the electrons."}, "notes": ["Sites are numbered by element in the order of the structure's list, and are given only where an element's atoms differ by 0.05 e or more.", "A Bader charge is not an oxidation state: in a salt it's usually smaller, and in an alloy it also counts how the atoms share the space.", "Our own script averages the atoms' charges, and gives any maximum of the density on a bond between two like atoms of a non-metal or metalloid to those atoms.", "The values leave out spin–orbit coupling.", "The remaining notes are on the crystal's structure and ground state.", "In our tests on thirteen oxides of pentavalent V, the gap in r²SCAN was from 13% narrower than the measured one to 30% wider, and more often wider."], "values": {"mean_charges_e": {"Ta": 3.11, "V": 2.33, "O": -1.09}, "charges_of_unlike_sites_e": {"O1": -1.17, "O2": -1.07, "O3": -1.06, "O4": -1.06, "O5": -1.08, "O6": -1.08, "O7": -1.06, "O8": -1.06, "O9": -1.07, "O10": -1.17}, "mean_basin_volumes_Å3": {"Ta": 9.1, "V": 7.8, "O": 17.2}}, "structure": {"cell": {"a": 13.778, "b": 5.53, "c": 13.901, "beta": 120.34}, "sites": [["Ta", "4e", 0.0587, 0.2472, 0.3578], ["Ta", "4e", 0.4413, 0.7486, 0.7991], ["V", "4e", 0.1544, 0.7406, 0.562], ["V", "4e", 0.3457, 0.2424, 0.9076], ["O", "4e", 0.0054, 0.5197, 0.2604], ["O", "4e", 0.0768, 0.7452, 0.1268], ["O", "4e", 0.1194, 0.5251, 0.9724], ["O", "4e", 0.128, 0.0237, 0.9925], ["O", "4e", 0.2045, 0.248, 0.3654], ["O", "4e", 0.2953, 0.7425, 0.1611], ["O", "4e", 0.3749, 0.522, 0.3669], ["O", "4e", 0.378, 0.0234, 0.3509], ["O", "4e", 0.423, 0.2371, 0.5499], ["O", "4e", 0.4971, 0.0192, 0.757]], "relaxed_in": "r²SCAN", "starting_structure": "a calculated one from the Materials Project"}, "ground_state": {"method": "r²SCAN", "program": "our DFT code", "energy_above_hull_meV_per_atom": 0, "magnetic_order": "none"}, "notes_on_the_results": {"notes": ["The basins leave out 10% of the cell, where the density is under 0.001 electrons per bohr³."]}, "run_times": {"this_property": ["Our DFT code, r²SCAN single point with Bader charges (56 atoms, 40 k-points): 40 s on 16 vCPUs (AMD EPYC)."]}}